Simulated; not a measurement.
{"material": "amorphous B₀.₆Ga₀.₄O₁.₅ on GaP", "family": "amorphous insulators on silicon, germanium and other cubic channels", "design": {"channel": "GaP", "host": "B", "guest": "Ga", "share": 0.4, "nitrogen": 0}, "what": "one periodic stack of amorphous B₀.₆Ga₀.₄O₁.₅ and GaP(001), with two interfaces", "formula": "Ga72B36O102P40", "method": "A stack is periodic, with two abrupt interfaces on GaP(001), and has no native oxide, interlayer, hydrogen or fixed charge. Both of the channel's faces end in Ga. The insulator has just enough extra anions to take the electrons of the faces' cut bonds. The insulator was melted and quenched between the faces by the learned potential PET-MAD, with every mass set to 25 u, under restraints that keep the channel whole, its back bonds free of anions, the anions apart and the film unpolarised. Then r²SCAN relaxed it for up to about eight steps at one k-point, with the channel's inner planes held, and lined up the two sides by the potentials at their atoms. The insulator's edges are medians over 6 cells of the glass alone, which PET-MAD quenched and r²SCAN relaxed. They are from PBE0 with 1/ε∞ of exact exchange, in one snapshot of PET-MAD's zero-point and 300 K vibrations. The channel's edges are HSE06's at r²SCAN's lattice, with the valence edge raised as spin–orbit coupling raises r²SCAN's. The code is our DFT code, but for the channel's lattice and spin–orbit shift and the glass's ε∞, which are VASP's.", "check_against_measurements": {"summary": "This method failed its check, against internal photoemission from one group on 12 channels and photoemission from seven groups on silicon. Between channels, a change in the insulator's conduction edge over the channel's valence edge was 0.68 eV off (root mean square), where 0.5 was allowed and predicting no change gives 0.70. A change of insulator was 0.69 eV off for electrons, against 0.64, and 0.87 for holes, against 0.92. Without silica, both were about twice as far off as predicting no change. Against internal photoemission, the conduction edges of insulators other than silica lay 0.5 eV too low on silicon, on average, and 0.5 eV too high on germanium. Barriers for holes were 0.7 eV too high on average, and Al₂O₃'s and HfO₂'s on silicon 0.9 to 2.3 eV too high. Nine of the alloy channels weren't compared, SiGe among them. The channel's gap, which the barrier for electrons subtracts, is unchecked, as are the density, the permittivity and the bonds.", "properties": {}}, "caveats": ["The potential feels no long-range field, and it sets where the ions near the interface end up, and so the interface's dipole. Melting eight pairs again in r²SCAN moved their mean barriers by up to 0.7 eV, and the standard errors leave that out.", "A stack has a gap if r²SCAN gives it over 0.3 eV at its one k-point. The others are averaged in, and the mean is unsound if they are the majority.", "By our own rule, a cell is partly crystallised if its cations' strongest Bragg peak is over half a perfect crystal's. Glassy ones have 0.15 to 0.4 of it, and some lie between.", "The hybrid's gaps of these glasses can miss those of real films by about 2 eV either way. Silica's is 9.9 eV against a measured 8.9 (Afanas'ev and Stesmans, 2000)."], "this_stack": {"electron_barrier_ev": 0.816, "hole_barrier_ev": 4.296, "r2scan_gap_at_one_k_point_ev": 1.452}, "mean_of_all_stacks": {"electron_barrier_ev": 1.492, "hole_barrier_ev": 3.618, "percent_with_a_gap": 100.0}, "partly_crystallised": false, "strongest_bragg_peak_of_the_cations": 0.133, "mean_atom_of_the_channel_faces": {"bonds_to_insulator_anions": 2.062, "bonds_to_insulator_cations": 0.062, "bonds_along_the_face": 0.0, "share_with_under_four_bonds": 0.0}, "largest_force_left_ev_angstrom": 0.083, "quench_ps": 14.1, "structure_from_learned_potential": {"lattice_angstrom": [[10.9, 0.0, 0.0], [0.0, 10.9, 0.0], [0.0, 0.0, 34.133]], "sites_fractional": [["Ga", 0.0354, 0.0182, 0.4029], ["Ga", 0.254, 0.2627, 0.4079], ["Ga", 0.0318, 0.5272, 0.4078], ["Ga", 0.2368, 0.7399, 0.399], ["Ga", 0.5235, 0.0224, 0.3973], ["Ga", 0.7462, 0.25, 0.3949], ["Ga", 0.4862, 0.4785, 0.3887], ["Ga", 0.7456, 0.7673, 0.4001], ["P", 0.1297, 0.3815, 0.3635], ["P", 0.3729, 0.1311, 0.3626], ["P", 0.1276, 0.8786, 0.3594], ["P", 0.3732, 0.6266, 0.3576], ["P", 0.6308, 0.374, 0.3534], ["P", 0.8845, 0.1226, 0.3621], ["P", 0.6257, 0.8811, 0.357], ["P", 0.8799, 0.6312, 0.3653], ["Ga", 0.0051, 0.2543, 0.3221], ["Ga", 0.2539, 0.0029, 0.3209], ["Ga", 0.9986, 0.7528, 0.3214], ["Ga", 0.2485, 0.4974, 0.3196], ["Ga", 0.4964, 0.2465, 0.3188], ["Ga", 0.7574, 0.0039, 0.3195], ["Ga", 0.5002, 0.7517, 0.319], ["Ga", 0.7589, 0.5098, 0.3202], ["P", 0.125, 0.125, 0.2794], ["P", 0.375, 0.375, 0.2794], ["P", 0.125, 0.625, 0.2794], ["P", 0.375, 0.875, 0.2794], ["P", 0.625, 0.125, 0.2794], ["P", 0.875, 0.375, 0.2794], ["P", 0.625, 0.625, 0.2794], ["P", 0.875, 0.875, 0.2794], ["Ga", 0.0, 0.0, 0.2395], ["Ga", 0.25, 0.25, 0.2395], ["Ga", 0.0, 0.5, 0.2395], ["Ga", 0.25, 0.75, 0.2395], ["Ga", 0.5, 0.0, 0.2395], ["Ga", 0.75, 0.25, 0.2395], ["Ga", 0.5, 0.5, 0.2395], ["Ga", 0.75, 0.75, 0.2395], ["P", 0.125, 0.375, 0.1996], ["P", 0.375, 0.125, 0.1996], ["P", 0.125, 0.875, 0.1996], ["P", 0.375, 0.625, 0.1996], ["P", 0.625, 0.375, 0.1996], ["P", 0.875, 0.125, 0.1996], ["P", 0.625, 0.875, 0.1996], ["P", 0.875, 0.625, 0.1996], ["Ga", 0.0, 0.25, 0.1597], ["Ga", 0.25, 0.0, 0.1597], ["Ga", 0.0, 0.75, 0.1597], ["Ga", 0.25, 0.5, 0.1597], ["Ga", 0.5, 0.25, 0.1597], ["Ga", 0.75, 0.0, 0.1597], ["Ga", 0.5, 0.75, 0.1597], ["Ga", 0.75, 0.5, 0.1597], ["P", 0.125, 0.125, 0.1198], ["P", 0.375, 0.375, 0.1198], ["P", 0.125, 0.625, 0.1198], ["P", 0.375, 0.875, 0.1198], ["P", 0.625, 0.125, 0.1198], ["P", 0.875, 0.375, 0.1198], ["P", 0.625, 0.625, 0.1198], ["P", 0.875, 0.875, 0.1198], ["Ga", 0.0046, 0.9976, 0.0783], ["Ga", 0.255, 0.2423, 0.0796], ["Ga", 0.0034, 0.498, 0.0788], ["Ga", 0.2489, 0.7476, 0.0803], ["Ga", 0.5068, 0.9995, 0.0817], ["Ga", 0.7521, 0.2441, 0.0793], ["Ga", 0.5066, 0.4965, 0.0801], ["Ga", 0.76, 0.7361, 0.08], ["P", 0.1253, 0.3639, 0.0388], ["P", 0.391, 0.1246, 0.0411], ["P", 0.1347, 0.8732, 0.0392], ["P", 0.3719, 0.6153, 0.041], ["P", 0.6326, 0.3734, 0.0401], ["P", 0.8689, 0.113, 0.0379], ["P", 0.6297, 0.8652, 0.0457], ["P", 0.8828, 0.6153, 0.036], ["Ga", 0.9855, 0.2503, 0.0008], ["Ga", 0.2864, 0.982, 0.0029], ["Ga", 0.9963, 0.7626, 0.9984], ["Ga", 0.2687, 0.4698, 0.0019], ["Ga", 0.4963, 0.2644, 0.9999], ["Ga", 0.7628, 0.9511, 0.0004], ["Ga", 0.4859, 0.7619, 0.009], ["Ga", 0.7728, 0.4682, 0.9963], ["O", 0.662, 0.1177, 0.4869], ["O", 0.6029, 0.2276, 0.8175], ["Ga", 0.9891, 0.1797, 0.648], ["B", 0.8796, 0.9154, 0.4606], ["B", 0.4725, 0.3864, 0.456], ["Ga", 0.0417, 0.6705, 0.7589], ["O", 0.8398, 0.9011, 0.5849], ["O", 0.4272, 0.7565, 0.5838], ["O", 0.6189, 0.156, 0.4193], ["O", 0.409, 0.4301, 0.703], ["Ga", 0.8613, 0.7976, 0.5436], ["B", 0.8765, 0.7799, 0.6995], ["O", 0.1962, 0.431, 0.7012], ["B", 0.4597, 0.8496, 0.6089], ["O", 0.5548, 0.361, 0.7442], ["O", 0.5426, 0.8216, 0.6369], ["Ga", 0.5031, 0.9288, 0.8471], ["O", 0.5476, 0.2928, 0.4706], ["O", 0.342, 0.944, 0.8277], ["Ga", 0.9567, 0.315, 0.8298], ["B", 0.4586, 0.8936, 0.5191], ["O", 0.0227, 0.7566, 0.5457], ["O", 0.3783, 0.1931, 0.6797], ["B", 0.6549, 0.116, 0.9476], ["B", 0.0536, 0.969, 0.8948], ["B", 0.6568, 0.6085, 0.5351], ["O", 0.6991, 0.8429, 0.901], ["O", 0.8091, 0.4637, 0.6957], ["B", 0.5113, 0.5517, 0.809], ["O", 0.1189, 0.3497, 0.8263], ["O", 0.2154, 0.7829, 0.5789], ["O", 0.5809, 0.8903, 0.5244], ["Ga", 0.8834, 0.2484, 0.9229], ["O", 0.351, 0.8408, 0.4213], ["B", 0.9414, 0.9612, 0.5973], ["O", 0.9436, 0.0198, 0.894], ["Ga", 0.536, 0.8672, 0.9352], ["O", 0.8692, 0.3439, 0.972], ["O", 0.2876, 0.2941, 0.5347], ["O", 0.4945, 0.655, 0.7846], ["O", 0.7398, 0.004, 0.6796], ["O", 0.5848, 0.7264, 0.9642], ["O", 0.0241, 0.1822, 0.9505], ["B", 0.3595, 0.0184, 0.5742], ["B", 0.1028, 0.9209, 0.7627], ["O", 0.582, 0.6137, 0.4984], ["O", 0.8007, 0.348, 0.4331], ["O", 0.3304, 0.3281, 0.814], ["O", 0.3802, 0.972, 0.5379], ["Ga", 0.6816, 0.3482, 0.7893], ["B", 0.6994, 0.7554, 0.87], ["B", 0.4203, 0.8648, 0.4525], ["O", 0.1257, 0.809, 0.7489], ["O", 0.9205, 0.3326, 0.6507], ["O", 0.7592, 0.1266, 0.9245], ["Ga", 0.9245, 0.2172, 0.741], ["B", 0.702, 0.1196, 0.7461], ["O", 0.9934, 0.4339, 0.4497], ["O", 0.599, 0.7668, 0.8454], ["Ga", 0.8119, 0.5839, 0.8164], ["O", 0.4028, 0.8792, 0.9791], ["O", 0.0923, 0.6903, 0.9617], ["O", 0.2421, 0.6898, 0.909], ["O", 0.2908, 0.1236, 0.577], ["O", 0.578, 0.5672, 0.7163], ["O", 0.9561, 0.1833, 0.7921], ["Ga", 0.3779, 0.4608, 0.9257], ["Ga", 0.4757, 0.9691, 0.7531], ["O", 0.2339, 0.5269, 0.9515], ["B", 0.3024, 0.4996, 0.7061], ["O", 0.9921, 0.9535, 0.4511], ["O", 0.6252, 0.4986, 0.8103], ["O", 0.3051, 0.6189, 0.7157], ["O", 0.598, 0.0584, 0.8651], ["Ga", 0.6281, 0.7693, 0.7907], ["O", 0.2298, 0.2958, 0.467], ["O", 0.0913, 0.8686, 0.8721], ["Ga", 0.667, 0.9517, 0.4831], ["O", 0.7526, 0.2386, 0.7472], ["O", 0.2577, 0.7494, 0.8233], ["B", 0.6568, 0.1429, 0.8403], ["B", 0.2106, 0.3033, 0.8051], ["O", 0.5414, 0.5003, 0.442], ["B", 0.3153, 0.7163, 0.5688], ["O", 0.5874, 0.2111, 0.9584], ["B", 0.3665, 0.4057, 0.8442], ["O", 0.5815, 0.1047, 0.7337], ["O", 0.8318, 0.8992, 0.8352], ["O", 0.5748, 0.9285, 0.795], ["O", 0.9722, 0.6668, 0.8096], ["B", 0.5211, 0.4591, 0.7203], ["O", 0.7618, 0.6658, 0.539], ["O", 0.3885, 0.3744, 0.9756], ["O", 0.0879, 0.5122, 0.7558], ["O", 0.0588, 0.9154, 0.5939], ["O", 0.159, 0.1847, 0.6567], ["Ga", 0.9812, 0.8175, 0.8327], ["O", 0.3906, 0.4261, 0.4905], ["O", 0.681, 0.5296, 0.9573], ["B", 0.2973, 0.3379, 0.4975], ["Ga", 0.7802, 0.9922, 0.8827], ["O", 0.1995, 0.1045, 0.9787], ["O", 0.7829, 0.129, 0.8428], ["O", 0.8399, 0.4181, 0.8033], ["O", 0.7843, 0.9011, 0.4335], ["Ga", 0.2675, 0.8115, 0.8746], ["O", 0.7849, 0.6671, 0.8635], ["O", 0.4014, 0.8247, 0.4896], ["O", 0.5909, 0.5362, 0.5599], ["B", 0.1842, 0.644, 0.9402], ["O", 0.6585, 0.6822, 0.4367], ["B", 0.5889, 0.6043, 0.9478], ["O", 0.3556, 0.8436, 0.7659], ["Ga", 0.7508, 0.6034, 0.7184], ["O", 0.5206, 0.9446, 0.4463], ["B", 0.8578, 0.0007, 0.6904], ["O", 0.4947, 0.5765, 0.924], ["O", 0.1384, 0.6401, 0.4253], ["O", 0.1436, 0.0159, 0.9189], ["O", 0.4083, 0.9661, 0.6073], ["O", 0.9941, 0.3563, 0.7161], ["O", 0.1501, 0.1237, 0.523], ["O", 0.1469, 0.129, 0.4251], ["O", 0.5359, 0.8388, 0.7203], ["O", 0.772, 0.0253, 0.7587], ["O", 0.6338, 0.9945, 0.9609], ["O", 0.419, 0.515, 0.8324], ["B", 0.9134, 0.3379, 0.4511], ["Ga", 0.4492, 0.5361, 0.5311], ["B", 0.2395, 0.1773, 0.5437], ["B", 0.0956, 0.8157, 0.5711], ["O", 0.348, 0.3758, 0.882], ["B", 0.3152, 0.8416, 0.8045], ["O", 0.1685, 0.0218, 0.7499], ["O", 0.8327, 0.9008, 0.4984], ["O", 0.4014, 0.3619, 0.4202], ["Ga", 0.4277, 0.7103, 0.7356], ["B", 0.2694, 0.1897, 0.6664], ["O", 0.9248, 0.0708, 0.617], ["Ga", 0.4605, 0.2268, 0.7268], ["B", 0.2385, 0.1186, 0.7604], ["Ga", 0.8705, 0.0358, 0.8027], ["O", 0.0188, 0.9366, 0.7932], ["O", 0.752, 0.6741, 0.7711], ["Ga", 0.0979, 0.1803, 0.4758], ["O", 0.9429, 0.2316, 0.4704], ["O", 0.9121, 0.3312, 0.8801], ["O", 0.9289, 0.6806, 0.7175], ["Ga", 0.6389, 0.8702, 0.6747], ["O", 0.1908, 0.2282, 0.7718], ["O", 0.4261, 0.8766, 0.8944], ["O", 0.3138, 0.6116, 0.5472], ["O", 0.8846, 0.868, 0.9782], ["B", 0.9014, 0.3921, 0.6841], ["B", 0.0958, 0.4386, 0.7251], ["O", 0.9281, 0.1114, 0.6976], ["B", 0.6103, 0.1897, 0.4602], ["O", 0.7576, 0.7495, 0.6876], ["B", 0.6006, 0.6014, 0.4585], ["B", 0.1229, 0.1001, 0.9482], ["O", 0.9244, 0.8945, 0.6975], ["O", 0.3663, 0.1105, 0.7551]]}, "structure_after_r2scan": {"lattice_angstrom": [[10.9, 0.0, 0.0], [0.0, 10.9, 0.0], [0.0, 0.0, 34.133]], "sites_fractional": [["Ga", 0.0207, 0.0166, 0.4027], ["Ga", 0.2467, 0.2611, 0.4071], ["Ga", 0.0341, 0.5325, 0.4062], ["Ga", 0.241, 0.7447, 0.3975], ["Ga", 0.5249, 0.0236, 0.3973], ["Ga", 0.7424, 0.2564, 0.3946], ["Ga", 0.4801, 0.4815, 0.3866], ["Ga", 0.7496, 0.7539, 0.3984], ["P", 0.1277, 0.3821, 0.3627], ["P", 0.3721, 0.1298, 0.3631], ["P", 0.1227, 0.8803, 0.36], ["P", 0.3712, 0.6301, 0.3557], ["P", 0.6255, 0.3754, 0.3527], ["P", 0.8782, 0.1258, 0.3618], ["P", 0.6278, 0.8798, 0.3582], ["P", 0.879, 0.623, 0.363], ["Ga", 0.0036, 0.2545, 0.3219], ["Ga", 0.252, 0.0022, 0.3211], ["Ga", 0.9973, 0.7511, 0.3213], ["Ga", 0.2472, 0.4969, 0.319], ["Ga", 0.4942, 0.2448, 0.3187], ["Ga", 0.756, 0.003, 0.3196], ["Ga", 0.5022, 0.7539, 0.3187], ["Ga", 0.7573, 0.5063, 0.3192], ["P", 0.125, 0.125, 0.2794], ["P", 0.375, 0.375, 0.2794], ["P", 0.125, 0.625, 0.2794], ["P", 0.375, 0.875, 0.2794], ["P", 0.625, 0.125, 0.2794], ["P", 0.875, 0.375, 0.2794], ["P", 0.625, 0.625, 0.2794], ["P", 0.875, 0.875, 0.2794], ["Ga", 0.0, 0.0, 0.2395], ["Ga", 0.25, 0.25, 0.2395], ["Ga", 0.0, 0.5, 0.2395], ["Ga", 0.25, 0.75, 0.2395], ["Ga", 0.5, 0.0, 0.2395], ["Ga", 0.75, 0.25, 0.2395], ["Ga", 0.5, 0.5, 0.2395], ["Ga", 0.75, 0.75, 0.2395], ["P", 0.125, 0.375, 0.1996], ["P", 0.375, 0.125, 0.1996], ["P", 0.125, 0.875, 0.1996], ["P", 0.375, 0.625, 0.1996], ["P", 0.625, 0.375, 0.1996], ["P", 0.875, 0.125, 0.1996], ["P", 0.625, 0.875, 0.1996], ["P", 0.875, 0.625, 0.1996], ["Ga", 0.0, 0.25, 0.1597], ["Ga", 0.25, 0.0, 0.1597], ["Ga", 0.0, 0.75, 0.1597], ["Ga", 0.25, 0.5, 0.1597], ["Ga", 0.5, 0.25, 0.1597], ["Ga", 0.75, 0.0, 0.1597], ["Ga", 0.5, 0.75, 0.1597], ["Ga", 0.75, 0.5, 0.1597], ["P", 0.125, 0.125, 0.1198], ["P", 0.375, 0.375, 0.1198], ["P", 0.125, 0.625, 0.1198], ["P", 0.375, 0.875, 0.1198], ["P", 0.625, 0.125, 0.1198], ["P", 0.875, 0.375, 0.1198], ["P", 0.625, 0.625, 0.1198], ["P", 0.875, 0.875, 0.1198], ["Ga", 0.0001, 0.0004, 0.0786], ["Ga", 0.2509, 0.2459, 0.0799], ["Ga", 0.9985, 0.5021, 0.079], ["Ga", 0.2446, 0.7516, 0.0804], ["Ga", 0.5027, 0.0027, 0.0814], ["Ga", 0.7476, 0.2481, 0.0794], ["Ga", 0.5027, 0.4997, 0.0804], ["Ga", 0.7558, 0.7403, 0.0799], ["P", 0.1174, 0.3662, 0.0389], ["P", 0.3849, 0.129, 0.0403], ["P", 0.1257, 0.8745, 0.0383], ["P", 0.3665, 0.6184, 0.0409], ["P", 0.6249, 0.3765, 0.0393], ["P", 0.8617, 0.1154, 0.0373], ["P", 0.6233, 0.8674, 0.0442], ["P", 0.8768, 0.6202, 0.0352], ["Ga", 0.9742, 0.2571, 0.0009], ["Ga", 0.2727, 0.9899, 0.0034], ["Ga", 0.9836, 0.7696, 0.9966], ["Ga", 0.2582, 0.4756, 0.0028], ["Ga", 0.484, 0.273, 0.9991], ["Ga", 0.754, 0.9577, 0.9992], ["Ga", 0.476, 0.7657, 0.0081], ["Ga", 0.76, 0.4779, 0.9961], ["O", 0.6506, 0.1379, 0.4892], ["O", 0.5684, 0.2455, 0.8172], ["Ga", 0.9475, 0.1982, 0.6467], ["B", 0.8771, 0.9192, 0.4569], ["B", 0.458, 0.397, 0.454], ["Ga", 0.0021, 0.6941, 0.7581], ["O", 0.8099, 0.9326, 0.5749], ["O", 0.3902, 0.762, 0.5841], ["O", 0.6163, 0.1617, 0.4203], ["O", 0.3608, 0.4575, 0.7063], ["Ga", 0.8323, 0.8118, 0.5388], ["B", 0.8322, 0.8033, 0.7009], ["O", 0.1495, 0.4619, 0.6994], ["B", 0.4235, 0.8563, 0.6086], ["O", 0.5134, 0.383, 0.7434], ["O", 0.514, 0.8314, 0.6345], ["Ga", 0.4686, 0.9526, 0.848], ["O", 0.5373, 0.3072, 0.4685], ["O", 0.3174, 0.9862, 0.8249], ["Ga", 0.9187, 0.3338, 0.8298], ["B", 0.4258, 0.9086, 0.5205], ["O", 0.9922, 0.7702, 0.542], ["O", 0.3391, 0.2228, 0.6783], ["B", 0.6357, 0.1249, 0.9476], ["B", 0.0261, 0.9777, 0.8946], ["B", 0.6254, 0.624, 0.5343], ["O", 0.6678, 0.8643, 0.8998], ["O", 0.7704, 0.4876, 0.6936], ["B", 0.4637, 0.573, 0.8075], ["O", 0.0781, 0.3765, 0.8231], ["O", 0.1773, 0.7825, 0.5796], ["O", 0.5464, 0.917, 0.5296], ["Ga", 0.8661, 0.2598, 0.9243], ["O", 0.3634, 0.8424, 0.4187], ["B", 0.9103, 0.9798, 0.5929], ["O", 0.9221, 0.038, 0.8888], ["Ga", 0.5076, 0.881, 0.9359], ["O", 0.857, 0.3519, 0.972], ["O", 0.2675, 0.3008, 0.5327], ["O", 0.4514, 0.6787, 0.7831], ["O", 0.6963, 0.0246, 0.6782], ["O", 0.5603, 0.7323, 0.9601], ["O", 0.0083, 0.1888, 0.9498], ["B", 0.3212, 0.0256, 0.5751], ["B", 0.0645, 0.9436, 0.7631], ["O", 0.5537, 0.6287, 0.4969], ["O", 0.7979, 0.3681, 0.4287], ["O", 0.2898, 0.3444, 0.8129], ["O", 0.3361, 0.9737, 0.539], ["Ga", 0.6398, 0.3716, 0.7901], ["B", 0.6646, 0.7761, 0.8697], ["B", 0.4202, 0.871, 0.452], ["O", 0.0859, 0.8325, 0.7482], ["O", 0.8765, 0.3493, 0.6495], ["O", 0.7418, 0.1355, 0.9248], ["Ga", 0.8839, 0.2383, 0.7404], ["B", 0.6623, 0.1458, 0.7469], ["O", 0.9904, 0.4463, 0.4489], ["O", 0.5617, 0.786, 0.8459], ["Ga", 0.7798, 0.6055, 0.8165], ["O", 0.3869, 0.8838, 0.9786], ["O", 0.0748, 0.704, 0.9572], ["O", 0.2273, 0.6844, 0.9067], ["O", 0.2609, 0.1353, 0.5771], ["O", 0.5383, 0.5878, 0.7151], ["O", 0.9169, 0.2048, 0.7912], ["Ga", 0.3592, 0.4693, 0.9256], ["Ga", 0.4377, 0.9945, 0.7542], ["O", 0.2175, 0.5349, 0.9528], ["B", 0.2559, 0.529, 0.7067], ["O", 0.9784, 0.993, 0.4568], ["O", 0.5764, 0.5185, 0.809], ["O", 0.2585, 0.6489, 0.7152], ["O", 0.5642, 0.0797, 0.8655], ["Ga", 0.5888, 0.7848, 0.7919], ["O", 0.22, 0.2893, 0.4646], ["O", 0.0576, 0.8715, 0.8738], ["Ga", 0.6413, 0.9747, 0.4905], ["O", 0.7129, 0.2646, 0.7472], ["O", 0.2336, 0.786, 0.8256], ["B", 0.6224, 0.1628, 0.8408], ["B", 0.1698, 0.3262, 0.8031], ["O", 0.5259, 0.5128, 0.4405], ["B", 0.28, 0.722, 0.568], ["O", 0.5679, 0.2218, 0.9559], ["B", 0.326, 0.4241, 0.8429], ["O", 0.5417, 0.1299, 0.7347], ["O", 0.7947, 0.9175, 0.8341], ["O", 0.5402, 0.9451, 0.7941], ["O", 0.9356, 0.6898, 0.8088], ["B", 0.4773, 0.4837, 0.7211], ["O", 0.7304, 0.6818, 0.5388], ["O", 0.3747, 0.382, 0.9746], ["O", 0.039, 0.5337, 0.7549], ["O", 0.0241, 0.9233, 0.5926], ["O", 0.1187, 0.2102, 0.6565], ["Ga", 0.9452, 0.8377, 0.8338], ["O", 0.3711, 0.4321, 0.4883], ["O", 0.6696, 0.5414, 0.9568], ["B", 0.2801, 0.3395, 0.495], ["Ga", 0.7539, 0.0115, 0.883], ["O", 0.1867, 0.1095, 0.9769], ["O", 0.7487, 0.1474, 0.8428], ["O", 0.7983, 0.4391, 0.8049], ["O", 0.85, 0.8671, 0.422], ["Ga", 0.2375, 0.8203, 0.8786], ["O", 0.7495, 0.6876, 0.8627], ["O", 0.3834, 0.8407, 0.4887], ["O", 0.558, 0.5514, 0.5586], ["B", 0.1675, 0.6478, 0.9394], ["O", 0.6552, 0.6894, 0.438], ["B", 0.5739, 0.609, 0.9454], ["O", 0.3123, 0.8753, 0.766], ["Ga", 0.7088, 0.6223, 0.7182], ["O", 0.5246, 0.9479, 0.4478], ["B", 0.8129, 0.0228, 0.6905], ["O", 0.4863, 0.572, 0.92], ["O", 0.1438, 0.643, 0.4236], ["O", 0.1178, 0.0175, 0.9189], ["O", 0.3691, 0.9716, 0.608], ["O", 0.9521, 0.3766, 0.7147], ["O", 0.1271, 0.1313, 0.5217], ["O", 0.1372, 0.1287, 0.4218], ["O", 0.4834, 0.8673, 0.7178], ["O", 0.7351, 0.0515, 0.758], ["O", 0.6143, 0.0048, 0.961], ["O", 0.3671, 0.5366, 0.8289], ["B", 0.9078, 0.3527, 0.4485], ["Ga", 0.4192, 0.5475, 0.5281], ["B", 0.214, 0.1871, 0.5426], ["B", 0.0617, 0.8235, 0.5699], ["O", 0.3183, 0.3929, 0.8807], ["B", 0.2835, 0.8803, 0.8059], ["O", 0.1241, 0.0465, 0.749], ["O", 0.7984, 0.9025, 0.4899], ["O", 0.3907, 0.3695, 0.4182], ["Ga", 0.3765, 0.7424, 0.7367], ["B", 0.2293, 0.2169, 0.6658], ["O", 0.8954, 0.0861, 0.6146], ["Ga", 0.4192, 0.2507, 0.7263], ["B", 0.1962, 0.1427, 0.7587], ["Ga", 0.8336, 0.0559, 0.8026], ["O", 0.9848, 0.9585, 0.7947], ["O", 0.7114, 0.6896, 0.7715], ["Ga", 0.0763, 0.1693, 0.4723], ["O", 0.9304, 0.243, 0.4662], ["O", 0.8842, 0.342, 0.8805], ["O", 0.8869, 0.7039, 0.7177], ["Ga", 0.5938, 0.8909, 0.6748], ["O", 0.1487, 0.2536, 0.7691], ["O", 0.3931, 0.8937, 0.8945], ["O", 0.2824, 0.6229, 0.5437], ["O", 0.8737, 0.8761, 0.9749], ["B", 0.8589, 0.4116, 0.6825], ["B", 0.0503, 0.462, 0.724], ["O", 0.883, 0.134, 0.6964], ["B", 0.6013, 0.2039, 0.4601], ["O", 0.7131, 0.7728, 0.6896], ["B", 0.5853, 0.6127, 0.4576], ["B", 0.105, 0.1049, 0.948], ["O", 0.8803, 0.9175, 0.6982], ["O", 0.3231, 0.134, 0.7527]]}, "definitions": "The barrier for holes is the channel's valence edge less the insulator's, and that for electrons is the insulator's conduction edge less the channel's. By our own rule, the glass's valence edge passes over one filled level for every 20 anions, which in oxides usually puts it 0.2 to 0.7 eV under the highest, and with nitrogen can put it further. Its conduction edge passes over up to as many empty levels that are spread over fewer than ten atoms.", "run_times": ["r²SCAN and HSE06 on the channel's crystal in our DFT code (8 atoms): 15 s on 16 vCPUs (AMD EPYC).", "melt, quench and vibrations of the glass with PET-MAD, 6 runs (125 atoms): 2,158 to 3,386 s each on 4 vCPUs (AMD EPYC).", "r²SCAN relaxation of the glass in our DFT code, 6 runs (125 atoms): 205 to 811 s each on 16 vCPUs (AMD EPYC, Intel Xeon).", "levels of the glass in our DFT code, once with HSE06 and twice with dielectric-dependent PBE0, 6 runs (125 atoms): 286 to 542 s each on 16 vCPUs (AMD EPYC).", "melt and quench of the insulator on the channel with PET-MAD, 10 runs (250 atoms): 810 to 1,609 s each on 16 vCPUs (AMD EPYC, Intel Xeon).", "r²SCAN relaxation of the stack in our DFT code, 10 runs (250 atoms): 189 to 366 s each on 16 vCPUs (AMD EPYC, Intel Xeon)."]}